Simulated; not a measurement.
{"formula": "Co3Ir", "space_group": "Pmm2", "property": "magnetic ground state among collinear orders", "method": {"name": "r²SCAN", "program": "dft", "known_error": "On metals of V to Ni other than oxides and halides in our tests, it told rightly whether a magnet has a net moment or is an antiferromagnet in 82 of 96, made strong magnets' net moments 14% too large on average, and gave moments to 13 of 22 that have no magnetic order. Its competing phases and elements may have used one too. Put on one zero, their energies agreed within 0.13 meV per atom in nine of ten, but about one magnetic run in fifty ended in another state."}, "notes": ["The moments are spins alone, and a site's is that within a sphere whose radius is about 0.4 of its atom's shortest bond.", "A label such as Co1 counts that element's sites, in the structure's order.", "The values with spin–orbit coupling rest on a further run, with no atom moved and the spins started along c. All the others leave it out.", "Moments that are too large can reverse the polarisation's sign, as they do in iron.", "r²SCAN puts the magnetic metals Cr, Fe and Co too low in energy beside many of their compounds, so one that has been made can seem unstable, most of all where that element is among its competing phases.", "In our tests r²SCAN made most magnetic metals' net moments too large, a few by over half. A weak moment can be several times too large, and even a large one may not be real."], "caution": "Some of these results are doubtful; see the notes after them.", "values": {"magnetic_order": "ferromagnetic", "kind_of_order_is_decided_in_this_method": true, "net_moment_μB_per_formula_unit": 6.08, "magnetisation_T": 1.5, "site_moments_μB": {"Co1": 1.98, "Co2": 1.87, "Co3": 2.04, "Ir": 0.61}, "spin_polarisation_at_fermi_level_percent": -36, "with_spin_orbit": {"sizes_of_spin_moments_μB": {"Co": {"from": 1.86, "to": 2.04}, "Ir": 0.58}, "net_spin_moment_μB_per_formula_unit": 6.02}, "without_it_on_the_same_k_points": {"sizes_of_spin_moments_μB": {"Co": {"from": 1.87, "to": 2.04}, "Ir": 0.6}, "net_spin_moment_μB_per_formula_unit": 6.07}, "list_of_orders": [{"order": "parallel spins", "energy_meV_per_magnetic_atom": 0}, {"order": "spins opposed in none of the Co1–Co3 pairs at 2.48 Å, none of the Co2–Co3 pairs at 2.52 Å and all of the Co1–Co3 pairs at 2.63 Å", "energy_meV_per_magnetic_atom": 84}, {"order": "spins opposed in none of the Co1–Co3 pairs at 2.48 Å, half of the Co2–Co3 pairs at 2.52 Å and none of the Co1–Co3 pairs at 2.63 Å", "energy_meV_per_magnetic_atom": 135}, {"order": "spins opposed in all of the Co1–Co3 pairs at 2.48 Å, none of the Co2–Co3 pairs at 2.52 Å and none of the Co1–Co3 pairs at 2.63 Å", "energy_meV_per_magnetic_atom": 177}]}, "structure": {"cell": {"a": 2.62, "b": 4.111, "c": 4.383}, "sites": [["Co", "1a", 0, 0, 0], ["Co", "1b", 0, 0.5, 0.3378], ["Co", "1c", 0.5, 0, 0.4806], ["Ir", "1d", 0.5, 0.5, 0.837]], "relaxed_in": "r²SCAN", "starting_structure": "a calculated one from the Alexandria database"}, "ground_state": {"method": "r²SCAN", "program": "dft", "energy_above_hull_meV_per_atom": 31}, "notes_on_the_results": {"notes": ["By their coarse meshes of k-points, the list's energies can be several meV off.", "The polarisation is averaged over about 0.1 eV, and is negative since it favours the minority spin.", "Another structure of this formula, one built by analogy with a form of Mn₃Ir, in space group P6_3/mmc, lies 15 meV per atom below the crystal.", "This is the lowest state found from 20 collinear starts. The list's distances and energies, per Co, are from rougher runs with fewer k-points, on the structure relaxed from parallel spins. With the two compared states relaxed and with the full k-points, the best other state lies 70 meV per Co higher. The list leaves out further states, from +170 up."]}}